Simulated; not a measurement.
{"formula": "Ca2Pd3GaSi4", "space_group": "P-4m2", "property": "surface energy and work function", "of": {"face": "(1 1 2)", "termination": "PdSi, with Ca2PdGaSi2 at 0.59 Å beneath it as cut"}, "method": {"name": "r²SCAN on a slab", "program": "dft", "known_error": "In our r²SCAN tests, work functions were 0.2 eV too low on average and up to 0.7 (37 faces of 16 crystals), and five elements' mean surface energies within 21% of measurement; compounds' are untested."}, "notes": ["The surface stress is rough: in our test on one face of a metal, it went from 0.8 to 1.9 N/m with the mesh and the thickness.", "The cut breaks 11.6 Ca–Si (3.13 to 3.29 Å), 8.7 Ca–Pd (3.16 to 3.34 Å), 8.7 Pd–Si (2.44 to 2.53 Å), 2.9 Ca–Ga (3.34 Å), 2.9 Ga–Si (2.53 Å) and 2.9 Pd–Ga (2.90 Å) bonds per nm², for the two new faces together.", "The slab is bare and stoichiometric. A learned potential (PET-OMat) chose its cut and starting positions, from which r²SCAN relaxed it. A reconstruction may have been missed, and no other thickness was tried."], "values": {"surface_energy_J_per_m2": 1.0, "work_function_eV": 4.1, "tensile_surface_stress_averaged_over_directions_N_per_m": 1.8, "outer_atoms_move_out_from_slab_middle_A": {"Si": -0.07, "Pd": -0.26}}, "structure": {"cell": {"a": 4.106, "c": 10.403}, "sites": [["Ca", "2g", 0, 0.5, 0.2529], ["Pd", "1a", 0, 0, 0], ["Pd", "2g", 0, 0.5, 0.6264], ["Ga", "1b", 0.5, 0.5, 0], ["Si", "1c", 0.5, 0.5, 0.5], ["Si", "1d", 0, 0, 0.5], ["Si", "2g", 0, 0.5, 0.8583]], "relaxed_in": "r²SCAN", "starting_structure": "a calculated one from the Alexandria database", "slab": {"atoms": 50, "thickness_A": 12.7, "surface_cell": {"a": 5.81, "b": 11.91, "gamma": 90.0}}}, "ground_state": {"method": "r²SCAN", "program": "dft", "energy_above_hull_meV_per_atom": 29, "magnetic_order": "none"}, "run_times": {"this_property": ["The learned potential PET-OMat, first guess at the structure, which DFT may not use (10 atoms): 15 s on 4 vCPUs (AMD EPYC).", "The learned potential PET-OMat, screening and relaxations of candidate slabs, 3 runs (at most 112 atoms): from 25 s (1 face) to 6.1 min (13 faces) on 16 vCPUs (AMD EPYC), summing to 7.0 min.", "r²SCAN relaxation in a fixed cell, 4 runs (cell with vacuum): from 13 s (10 atoms, 81 k-points, 4 steps) to 2.5 min (50 atoms, 28 k-points, 6 steps) on 16 vCPUs, summing to 3.7 min.", "r²SCAN single point, 7 runs: from 15 s (10 atoms, 1,344 k-points) to 64 s (10 atoms, 1,300 k-points) on 16 vCPUs, summing to 4.3 min.", "r²SCAN single point (10 atoms, 196 k-points, cell with vacuum): 75 s on 4 vCPUs (Intel Xeon).", "Together these used 4.1 vCPU-hours.", "These runs were for 4 cuts of its faces together."]}}